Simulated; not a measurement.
{"formula": "SrAlF6", "space_group": "Fm-3m", "property": "relaxed structure and formation energy", "method": {"name": "r²SCAN", "program": "dft", "known_error": "On oxides and halides in our tests, it missed measured formation enthalpies by 0.07 eV per atom and volumes by 1% on average. Its competing phases and elements may have used any of our builds. Put on one zero, their energies agreed within 0.13 meV per atom in nine of ten, but about one magnetic run in fifty ended in another state."}, "notes": ["A learned potential took the relaxation's first steps, and DFT finished it. No distortion of lower symmetry was looked for, except any that an order of spins or orbitals brings, so the crystal may be unstable against one.", "The hull is built from a list of measured and predicted phases of these elements, in the same method. Most of those were relaxed by a learned potential and then loosely by DFT, which in a few left the potential's cell as it was.", "The states at the Fermi level are averaged over about 0.1 eV.", "The formation energy is relative to fcc Sr (ferromagnetic in r²SCAN, unlike the real metal; the moments lower that metal by about 8 meV per Sr atom), fcc Al and F₂ molecules.", "Our list of phases has no other structure of this formula, so none was compared.", "r²SCAN can give a metal moments that are too large, or that the real one lacks, and can choose the wrong order."], "caution": "Some of these results are doubtful; see the notes after them.", "values": {"formation_energy_eV_per_atom": -3.387, "energy_above_hull_meV_per_atom": 168, "cohesive_energy_eV_per_atom": 4.72, "band_gap_eV": 0.0, "states_at_fermi_level_per_eV_per_atom": 1.35, "unenhanced_sommerfeld_coefficient_mJ_per_K2_per_mol_of_atoms": 3.19, "density_g_per_cm3": 2.55, "volume_Å3_per_atom": 18.58, "magnetic_order": "ferromagnetic", "kind_of_order_is_decided_in_this_method": false, "net_moment_μB_per_formula_unit": 1.0, "dimensions_of_bonding": 3, "is_polar": false, "nearest_neighbours_Å": {"Al–F": 1.79, "Sr–F": 2.41}, "neighbours": {"Sr": "6 F at 2.41 Å [SrF₆ octahedron]", "Al": "6 F at 1.79 Å [AlF₆ octahedron]", "F": "1 Al at 1.79 Å and 1 Sr at 2.41 Å"}, "lowest_mixture_of_other_formulas": [{"formula": "SrAlF5", "space_group": "P2_1/c", "share_of_atoms": 0.875, "formation_energy_eV_per_atom": -4.056, "structure_is_from": "the Materials Project"}, {"formula": "F2", "space_group": "C2/c", "share_of_atoms": 0.125, "formation_energy_eV_per_atom": -0.048, "structure_is_from": "the Materials Project"}], "energy_above_that_mixture_meV_per_atom": 168}, "structure": {"cell": {"a": 8.408}, "sites": [["Sr", "4a", 0, 0, 0], ["Al", "4b", 0.5, 0.5, 0.5], ["F", "24e", 0.2869, 0, 0]], "relaxed_in": "r²SCAN", "before_relaxation": {"source": "a calculated one from the Alexandria database", "space_group": "Fm-3m", "cell": {"a": 8.491}, "sites": [["Sr", "4a", 0, 0, 0], ["Al", "4b", 0.5, 0.5, 0.5], ["F", "24e", 0.2863, 0, 0]]}}, "notes_on_the_results": {"notes": ["Through its 6 F, Sr shares corners with 6 Al. Through its 6 F, Al shares corners with 6 Sr.", "The magnetic order is undecided, since the lowest states are too close to rank with confidence.", "The crystal's carriers and moments are those of holes in its anions' p bands. A functional without exact exchange spreads such holes too far, and so can a hybrid on the same symmetric structure. A real crystal would probably trap them, on single anions or in bonds between two, and not be a magnetic metal."]}, "run_times": {"relaxation_and_ground_state": ["The learned potential PET-MAD, first guess at the structure, which DFT may not use (8 atoms): 10 s on 4 vCPUs (Intel Xeon).", "r²SCAN single point, 14 runs: from 6 s (8 atoms, 4×4×4 k-mesh, spin-polarised) to 18 s (16 atoms, 108 k-points, spin-polarised, light settings) on 4 vCPUs (AMD EPYC), summing to 2.9 min.", "r²SCAN single point, 2 runs (16 atoms, spin-polarised): 13 s (108 k-points, light settings) and 18 s (432 k-points) on 16 vCPUs (AMD EPYC).", "r²SCAN relaxation, 2 runs (spin-polarised): 6 s (8 atoms, 7×7×7 k-mesh, 4 steps) and 25 s (16 atoms, 432 k-points, 5 steps) on 16 vCPUs (AMD EPYC).", "r²SCAN single point with band energies (8 atoms, 864 k-points, bands at 68 k-points, spin-polarised): 8 s on 16 vCPUs (AMD EPYC).", "r²SCAN single point with band energies (8 atoms, 864 k-points, bands at 2 k-points, spin-polarised): 17 s on 4 vCPUs (AMD EPYC).", "Together these used 32 vCPU-minutes."]}}